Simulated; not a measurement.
{"formula": "Ca2SiSe4", "space_group": "Pnma", "property": "point defect", "of": {"defect": "P on Si's site"}, "method": {"name": "DD-RSH-CAM supercell at one k-point, with the atoms held where r²SCAN+rVV10 left them after a search in PBEsol, and corrected for its size", "program": "VASP 6.6.1, with our DFT code for the band gap and the permittivities, and pydefect 0.10.1 for the correction", "known_error": "Seventeen donors' levels were 0.19 eV from measured ones on average, but the six deeper than 0.1 eV were 0.4 off and the worst 1.7."}, "notes": ["Charges from +1 to −1 were calculated, in a supercell of 56 atoms whose images lie 10.7 Å apart. There, at one mean-value k-point, away from Γ, VASP relaxed eleven defect structures with PBEsol, and then, with r²SCAN+rVV10, the best at each charge that the defect held. A relaxation stops, often at its first step in the second functional, once it is predicted to gain under 4 meV more in the first or 8 meV in the second, and that gain is counted. One that runs out of steps may have up to 50 meV left. The size correction (after Kumagai and Oba) uses a static permittivity of 7.8 to 8.6 by axis.", "Only the nearest neighbours are listed, so longer bonds may be left out.", "The remaining notes are on the crystal's structure and ground state.", "The gap in r²SCAN+rVV10 is typically 20 to 30% too narrow, by our tests."], "caution": "Some of these results are doubtful; see the notes after them.", "structure": {"cell": {"a": 14.038, "b": 8.527, "c": 6.521}, "sites": [["Ca", "4a", 0, 0, 0], ["Ca", "4c", 0.2275, 0.25, 0.4767], ["Si", "4c", 0.4074, 0.25, 0.9005], ["Se", "4c", 0.0586, 0.25, 0.7297], ["Se", "4c", 0.4085, 0.25, 0.2464], ["Se", "8d", 0.1702, 0.5399, 0.2606]], "relaxed_in": "r²SCAN+rVV10", "starting_structure": "a calculated one from the Materials Project"}, "values": {"host_band_gap_eV": 4.21, "stable_charges": [1, 0, -1], "transition_levels": [{"charges": "+1/0", "above_valence_band_eV": 2.71, "below_conduction_band_eV": 1.5}, {"charges": "0/-1", "above_valence_band_eV": 2.92, "below_conduction_band_eV": 1.29}]}, "ground_state": {"method": "r²SCAN+rVV10", "program": "our DFT code", "energy_above_hull_meV_per_atom": 8, "magnetic_order": "none"}, "notes_on_the_results": {"notes": ["VASP then ran DD-RSH-CAM on three of the defect's structures and on the perfect cell, with the atoms held. Those are the states that were stable in r²SCAN or might become so, and the hybrid hasn't tested any other charge. The valence-band top is the perfect cell's highest level, moved by r²SCAN's step from its k-point to the true top, and the gap of 4.2 eV is DD-RSH-CAM's by our DFT code. DD-RSH-CAM's share of exact exchange falls from 100% at short range to 21% at long range, which is the inverse of the crystal's electronic permittivity, and is half way between at 0.4 Å.", "As the Fermi level rises through the gap, the defect's charge goes from +1 to 0, then −1. (+1/0) lies 2.71 eV above the valence-band top and 1.50 eV below the conduction-band bottom. (0/−1) lies 2.92 eV above the valence-band top and 1.29 eV below the conduction-band bottom.", "Counting from the valence-band top, the study from r²SCAN+rVV10's energies, in HSE06's gap of 3.5 eV, has (+1/0) at 1.96 eV; (0/−1) at 2.26 eV. That puts (+1/0) 1.49 eV and (0/−1) 1.20 eV below HSE06's conduction-band bottom.", "At a charge of +1, it has 4 Se at 2.20 to 2.23 Å, where Si had 4 Se at 2.26 to 2.29 Å. At a charge of 0, with one unpaired electron and 89% of the atoms' spin on four Se and one P, it has 4 Se at 2.33 Å, where Si had 4 Se at 2.26 to 2.29 Å. At a charge of −1, it has 4 Se at 2.42 to 2.54 Å, where Si had 4 Se at 2.26 to 2.29 Å.", "The charge 0 is stable by only 0.10 eV, which is within this method's error, so it may not be stable at all.", "The remaining notes are on the crystal's structure and ground state.", "Learned potentials relaxed some other structures of this formula and put them higher, and DFT didn't calculate them, so one may still be lower."]}, "run_times": {"this_property": ["Our DFT code, r²SCAN DFPT permittivity and Born charges with their ground state (28 atoms, 24 k-points, further k-points of its own for the field's response): 1.9 min on 16 vCPUs (AMD EPYC).", "Our DFT code, RPA@r²SCAN dielectric matrix at one q-point with its ground state (28 atoms, 2 k-points, 3,257 empty bands, 100 eV screening cutoff): 8.8 min on 16 vCPUs (Intel Xeon).", "Our DFT code, DD-RSH-CAM single point (28 atoms, 18 k-points): 3.8 min on 32 vCPUs (Intel Xeon).", "Our DFT code, DD-RSH-CAM's screened stand-in single point with band energies (28 atoms, 18 k-points, bands at 3 k-points): 12 min on 32 vCPUs (Intel Xeon).", "Our DFT code, r²SCAN single point (28 atoms, 12 k-points): 21 s on 4 vCPUs (AMD EPYC).", "Our DFT code, r²SCAN single point (28 atoms, 48 k-points): 18 s on 16 vCPUs (AMD EPYC).", "Our DFT code, r²SCAN single point with band energies, 3 runs (28 atoms, 12 k-points): from 12 s (bands at 12 k-points) to 42 s (bands at 80 k-points) on 16 vCPUs (AMD EPYC), summing to 78 s.", "Our DFT code, HSE06 single point with band energies (28 atoms, 18 k-points, bands at 3 k-points): 4.7 min on 32 vCPUs (AMD EPYC).", "Our DFT code, r²SCAN single point with band energies (28 atoms, 30 k-points, bands at 4 k-points): 15 s on 16 vCPUs (AMD EPYC).", "Our DFT code, r²SCAN DFPT Γ-point phonons, permittivity and Born charges with their ground state (28 atoms, 24 k-points, further k-points of its own for the field's response): 3.1 min on 16 vCPUs (AMD EPYC).", "pydefect, finite-size charge corrections, 12 runs: 2 to 3 s each on 4 vCPUs (AMD EPYC), summing to 34 s.", "Its runs, timed or not, include those on the perfect crystal, and the semilocal search for the defect's structures."]}}